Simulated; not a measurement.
{"material": "amorphous Hf₀.₆Sm₀.₄O₁.₈ on GaN", "family": "amorphous insulators on GaN and silicon carbide", "design": {"channel": "GaN", "host": "Hf", "guest": "Sm", "share": 0.4, "nitrogen": 0}, "what": "one periodic stack of amorphous Hf₀.₆Sm₀.₄O₁.₈ and GaN(0001), with two interfaces", "formula": "Ga120Hf21Sm14H18N120O72", "method": "Quenched from the melt with the learned potential PET-MAD, and partly relaxed in r²SCAN (our DFT code) with the channel's inner planes held. The barriers use this stack's line-up, HSE06 edges for the channel, and dielectric-dependent PBE0 edges for the vibrating glass. The channel is two mirrored halves, whose backs are capped with hydrogen and face each other across a gap.", "check_against_measurements": {"summary": "Barriers for holes were compared with 18 photoemission values from three groups, mostly of simple oxides on GaN. A change of insulator within one group's values was 0.63 eV off, against 1.03 eV for predicting no change, but among the metal oxides alone it was hardly better than predicting no change. Barriers for electrons failed the same check (1.6 eV off, no better than no change), and oxynitrides, the interface's own dipole and the other properties are unchecked.", "properties": {"barrier for holes": {"bar": "missed, with an error in a change of 0.63 eV, where 0.5 was allowed and predicting no change gives 1.03", "least_change_taken_as_resolved": "0.65 eV"}}, "failed": {"barrier for electrons": "an error in a change of 1.63 eV, against a bar of 0.50 and 1.60 for predicting no change"}}, "caveats": ["The learned potential treated Sm as Y. DFT has Sm with its 4f shell in the core, so the edges leave out any 4f levels.", "The hybrid's gaps of these glasses can miss those of real films by about 2 eV either way. Silica's is 9.9 eV against a measured 8.9 (Afanas'ev and Stesmans, 2000), and MgO's barriers on GaN are 2.3 eV for holes and 0.1 for electrons, against a measured 1.2 and 2.8 (Supardan and colleagues, 2019)."], "caution": "Some of these results are doubtful; see the notes after them.", "against_photoemission": "This very pair wasn't compared. In the check's HfO₂ on GaN, the barrier for holes is 0.31 eV above the median of 2 series of measurements (whose values span 1.3 eV). This design may miss by another amount.", "quench_ps": 13.8, "barriers_ev": {"electrons": 1.622, "holes": 1.191}, "r2scan_gap_at_one_k_point_ev": 2.264, "largest_force_left_ev_angstrom": 0.114, "structure_from_learned_potential": {"lattice_angstrom": [[9.567, 5.524, 0.0], [-9.567, 5.524, 0.0], [0.0, 0.0, 44.943]], "sites_fractional": [["Ga", 0.9953, 0.4989, 0.624], ["Ga", 0.166, 0.8315, 0.6247], ["Ga", 0.9967, 0.9972, 0.6238], ["Ga", 0.1673, 0.3327, 0.6249], ["Ga", 0.33, 0.6619, 0.6217], ["Ga", 0.3318, 0.1645, 0.6248], ["Ga", 0.4969, 0.4976, 0.624], ["Ga", 0.6624, 0.8302, 0.6237], ["Ga", 0.4936, 0.9927, 0.6235], ["Ga", 0.6645, 0.3293, 0.624], ["Ga", 0.8287, 0.662, 0.6251], ["Ga", 0.8308, 0.1648, 0.6236], ["N", 0.1634, 0.6645, 0.6096], ["N", 0.3294, 0.9986, 0.6097], ["N", 0.1638, 0.1639, 0.6104], ["N", 0.3304, 0.4947, 0.609], ["N", 0.4974, 0.8283, 0.6088], ["N", 0.4986, 0.3313, 0.6106], ["N", 0.6643, 0.6634, 0.6101], ["N", 0.8301, 0.9972, 0.61], ["N", 0.6639, 0.163, 0.6098], ["N", 0.8292, 0.498, 0.6097], ["N", 0.9964, 0.8296, 0.6111], ["N", 0.9996, 0.333, 0.6108], ["Ga", 0.1661, 0.6666, 0.5664], ["Ga", 0.3328, 0.0, 0.5666], ["Ga", 0.1665, 0.1664, 0.5668], ["Ga", 0.333, 0.4989, 0.5661], ["Ga", 0.5, 0.8329, 0.566], ["Ga", 0.4999, 0.3332, 0.5668], ["Ga", 0.6666, 0.6661, 0.5667], ["Ga", 0.8329, 0.9997, 0.5665], ["Ga", 0.6663, 0.1663, 0.5665], ["Ga", 0.8327, 0.4999, 0.5664], ["Ga", 0.9997, 0.8327, 0.567], ["Ga", 0.0004, 0.3336, 0.5669], ["N", 0.0, 0.5, 0.5523], ["N", 0.1667, 0.8333, 0.5523], ["N", 0.0, 0.0, 0.5523], ["N", 0.1667, 0.3333, 0.5523], ["N", 0.3333, 0.6667, 0.5523], ["N", 0.3333, 0.1667, 0.5523], ["N", 0.5, 0.5, 0.5523], ["N", 0.6667, 0.8333, 0.5523], ["N", 0.5, 0.0, 0.5523], ["N", 0.6667, 0.3333, 0.5523], ["N", 0.8333, 0.6667, 0.5523], ["N", 0.8333, 0.1667, 0.5523], ["Ga", 0.0, 0.5, 0.5087], ["Ga", 0.1667, 0.8333, 0.5087], ["Ga", 0.0, 0.0, 0.5087], ["Ga", 0.1667, 0.3333, 0.5087], ["Ga", 0.3333, 0.6667, 0.5087], ["Ga", 0.3333, 0.1667, 0.5087], ["Ga", 0.5, 0.5, 0.5087], ["Ga", 0.6667, 0.8333, 0.5087], ["Ga", 0.5, 0.0, 0.5087], ["Ga", 0.6667, 0.3333, 0.5087], ["Ga", 0.8333, 0.6667, 0.5087], ["Ga", 0.8333, 0.1667, 0.5087], ["N", 0.1667, 0.6667, 0.4945], ["N", 0.3333, 1.0, 0.4945], ["N", 0.1667, 0.1667, 0.4945], ["N", 0.3333, 0.5, 0.4945], ["N", 0.5, 0.8333, 0.4945], ["N", 0.5, 0.3333, 0.4945], ["N", 0.6667, 0.6667, 0.4945], ["N", 0.8333, 1.0, 0.4945], ["N", 0.6667, 0.1667, 0.4945], ["N", 0.8333, 0.5, 0.4945], ["N", 0.0, 0.8333, 0.4945], ["N", 1.0, 0.3333, 0.4945], ["Ga", 0.1667, 0.6667, 0.4509], ["Ga", 0.3333, 1.0, 0.4509], ["Ga", 0.1667, 0.1667, 0.4509], ["Ga", 0.3333, 0.5, 0.4509], ["Ga", 0.5, 0.8333, 0.4509], ["Ga", 0.5, 0.3333, 0.4509], ["Ga", 0.6667, 0.6667, 0.4509], ["Ga", 0.8333, 1.0, 0.4509], ["Ga", 0.6667, 0.1667, 0.4509], ["Ga", 0.8333, 0.5, 0.4509], ["Ga", 0.0, 0.8333, 0.4509], ["Ga", 1.0, 0.3333, 0.4509], ["N", 0.0, 0.5, 0.4367], ["N", 0.1667, 0.8333, 0.4367], ["N", 0.0, 0.0, 0.4367], ["N", 0.1667, 0.3333, 0.4367], ["N", 0.3333, 0.6667, 0.4367], ["N", 0.3333, 0.1667, 0.4367], ["N", 0.5, 0.5, 0.4367], ["N", 0.6667, 0.8333, 0.4367], ["N", 0.5, 0.0, 0.4367], ["N", 0.6667, 0.3333, 0.4367], ["N", 0.8333, 0.6667, 0.4367], ["N", 0.8333, 0.1667, 0.4367], ["Ga", 0.0, 0.5, 0.3931], ["Ga", 0.1667, 0.8333, 0.3931], ["Ga", 0.0, 0.0, 0.3931], ["Ga", 0.1667, 0.3333, 0.3931], ["Ga", 0.3333, 0.6667, 0.3931], ["Ga", 0.3333, 0.1667, 0.3931], ["Ga", 0.5, 0.5, 0.3931], ["Ga", 0.6667, 0.8333, 0.3931], ["Ga", 0.5, 0.0, 0.3931], ["Ga", 0.6667, 0.3333, 0.3931], ["Ga", 0.8333, 0.6667, 0.3931], ["Ga", 0.8333, 0.1667, 0.3931], ["N", 0.1667, 0.6667, 0.3789], ["N", 0.3333, 1.0, 0.3789], ["N", 0.1667, 0.1667, 0.3789], ["N", 0.3333, 0.5, 0.3789], ["N", 0.5, 0.8333, 0.3789], ["N", 0.5, 0.3333, 0.3789], ["N", 0.6667, 0.6667, 0.3789], ["N", 0.8333, 1.0, 0.3789], ["N", 0.6667, 0.1667, 0.3789], ["N", 0.8333, 0.5, 0.3789], ["N", 0.0, 0.8333, 0.3789], ["N", 1.0, 0.3333, 0.3789], ["H", 0.3333, 1.0, 0.3562], ["H", 0.1667, 0.1667, 0.3562], ["H", 0.3333, 0.5, 0.3562], ["H", 0.5, 0.8333, 0.3562], ["H", 0.6667, 0.6667, 0.3562], ["H", 0.6667, 0.1667, 0.3562], ["H", 0.8333, 0.5, 0.3562], ["H", 0.0, 0.8333, 0.3562], ["H", 1.0, 0.3333, 0.3562], ["Ga", 0.0065, 0.5078, 0.9982], ["Ga", 0.1657, 0.8363, 0.0017], ["Ga", 0.0064, 0.0099, 0.999], ["Ga", 0.1712, 0.3454, 0.0012], ["Ga", 0.3456, 0.6737, 0.0014], ["Ga", 0.3348, 0.1688, 0.999], ["Ga", 0.4998, 0.5013, 0.0002], ["Ga", 0.6719, 0.8395, 0.0006], ["Ga", 0.5023, 0.0045, 0.9995], ["Ga", 0.6713, 0.3378, 0.9996], ["Ga", 0.8357, 0.6725, 0.9971], ["Ga", 0.8346, 0.1706, 0.0], ["N", 0.1728, 0.6709, 0.0141], ["N", 0.3358, 0.0042, 0.0145], ["N", 0.1722, 0.1754, 0.0137], ["N", 0.3394, 0.5052, 0.0161], ["N", 0.5082, 0.8434, 0.0147], ["N", 0.5029, 0.3345, 0.0136], ["N", 0.6678, 0.6689, 0.0135], ["N", 0.8388, 0.0067, 0.0144], ["N", 0.6685, 0.1708, 0.014], ["N", 0.8382, 0.5057, 0.0127], ["N", 0.9979, 0.8388, 0.0139], ["N", 0.9992, 0.3383, 0.0138], ["Ga", 0.1672, 0.6667, 0.0576], ["Ga", 0.3342, 0.0011, 0.0577], ["Ga", 0.1675, 0.1674, 0.0573], ["Ga", 0.3345, 0.5005, 0.0585], ["Ga", 0.5013, 0.835, 0.0579], ["Ga", 0.5002, 0.3332, 0.0573], ["Ga", 0.6671, 0.6667, 0.0572], ["Ga", 0.8344, 0.001, 0.0576], ["Ga", 0.6669, 0.1671, 0.0575], ["Ga", 0.8343, 0.5011, 0.0568], ["Ga", 0.9988, 0.8338, 0.0573], ["Ga", 0.9995, 0.3341, 0.0574], ["N", 0.0, 0.5, 0.072], ["N", 0.1667, 0.8333, 0.072], ["N", 0.0, 0.0, 0.072], ["N", 0.1667, 0.3333, 0.072], ["N", 0.3333, 0.6667, 0.072], ["N", 0.3333, 0.1667, 0.072], ["N", 0.5, 0.5, 0.072], ["N", 0.6667, 0.8333, 0.072], ["N", 0.5, 0.0, 0.072], ["N", 0.6667, 0.3333, 0.072], ["N", 0.8333, 0.6667, 0.072], ["N", 0.8333, 0.1667, 0.072], ["Ga", 0.0, 0.5, 0.1156], ["Ga", 0.1667, 0.8333, 0.1156], ["Ga", 0.0, 0.0, 0.1156], ["Ga", 0.1667, 0.3333, 0.1156], ["Ga", 0.3333, 0.6667, 0.1156], ["Ga", 0.3333, 0.1667, 0.1156], ["Ga", 0.5, 0.5, 0.1156], ["Ga", 0.6667, 0.8333, 0.1156], ["Ga", 0.5, 0.0, 0.1156], ["Ga", 0.6667, 0.3333, 0.1156], ["Ga", 0.8333, 0.6667, 0.1156], ["Ga", 0.8333, 0.1667, 0.1156], ["N", 0.1667, 0.6667, 0.1298], ["N", 0.3333, 1.0, 0.1298], ["N", 0.1667, 0.1667, 0.1298], ["N", 0.3333, 0.5, 0.1298], ["N", 0.5, 0.8333, 0.1298], ["N", 0.5, 0.3333, 0.1298], ["N", 0.6667, 0.6667, 0.1298], ["N", 0.8333, 1.0, 0.1298], ["N", 0.6667, 0.1667, 0.1298], ["N", 0.8333, 0.5, 0.1298], ["N", 0.0, 0.8333, 0.1298], ["N", 1.0, 0.3333, 0.1298], ["Ga", 0.1667, 0.6667, 0.1734], ["Ga", 0.3333, 1.0, 0.1734], ["Ga", 0.1667, 0.1667, 0.1734], ["Ga", 0.3333, 0.5, 0.1734], ["Ga", 0.5, 0.8333, 0.1734], ["Ga", 0.5, 0.3333, 0.1734], ["Ga", 0.6667, 0.6667, 0.1734], ["Ga", 0.8333, 1.0, 0.1734], ["Ga", 0.6667, 0.1667, 0.1734], ["Ga", 0.8333, 0.5, 0.1734], ["Ga", 0.0, 0.8333, 0.1734], ["Ga", 1.0, 0.3333, 0.1734], ["N", 0.0, 0.5, 0.1876], ["N", 0.1667, 0.8333, 0.1876], ["N", 0.0, 0.0, 0.1876], ["N", 0.1667, 0.3333, 0.1876], ["N", 0.3333, 0.6667, 0.1876], ["N", 0.3333, 0.1667, 0.1876], ["N", 0.5, 0.5, 0.1876], ["N", 0.6667, 0.8333, 0.1876], ["N", 0.5, 0.0, 0.1876], ["N", 0.6667, 0.3333, 0.1876], ["N", 0.8333, 0.6667, 0.1876], ["N", 0.8333, 0.1667, 0.1876], ["Ga", 0.0, 0.5, 0.2312], ["Ga", 0.1667, 0.8333, 0.2312], ["Ga", 0.0, 0.0, 0.2312], ["Ga", 0.1667, 0.3333, 0.2312], ["Ga", 0.3333, 0.6667, 0.2312], ["Ga", 0.3333, 0.1667, 0.2312], ["Ga", 0.5, 0.5, 0.2312], ["Ga", 0.6667, 0.8333, 0.2312], ["Ga", 0.5, 0.0, 0.2312], ["Ga", 0.6667, 0.3333, 0.2312], ["Ga", 0.8333, 0.6667, 0.2312], ["Ga", 0.8333, 0.1667, 0.2312], ["N", 0.1667, 0.6667, 0.2454], ["N", 0.3333, 1.0, 0.2454], ["N", 0.1667, 0.1667, 0.2454], ["N", 0.3333, 0.5, 0.2454], ["N", 0.5, 0.8333, 0.2454], ["N", 0.5, 0.3333, 0.2454], ["N", 0.6667, 0.6667, 0.2454], ["N", 0.8333, 1.0, 0.2454], ["N", 0.6667, 0.1667, 0.2454], ["N", 0.8333, 0.5, 0.2454], ["N", 0.0, 0.8333, 0.2454], ["N", 1.0, 0.3333, 0.2454], ["H", 0.3333, 1.0, 0.2681], ["H", 0.1667, 0.1667, 0.2681], ["H", 0.3333, 0.5, 0.2681], ["H", 0.5, 0.8333, 0.2681], ["H", 0.6667, 0.6667, 0.2681], ["H", 0.6667, 0.1667, 0.2681], ["H", 0.8333, 0.5, 0.2681], ["H", 0.0, 0.8333, 0.2681], ["H", 1.0, 0.3333, 0.2681], ["O", 0.3965, 0.7569, 0.7159], ["O", 0.5304, 0.689, 0.8949], ["O", 0.1894, 0.8084, 0.733], ["Sm", 0.1774, 0.6665, 0.6914], ["O", 0.9849, 0.1524, 0.902], ["O", 0.4787, 0.3116, 0.8431], ["O", 0.9896, 0.8425, 0.7789], ["O", 0.4986, 0.4816, 0.9588], ["O", 0.8134, 0.651, 0.6676], ["O", 0.8491, 0.3496, 0.8334], ["Sm", 0.0198, 0.1318, 0.7574], ["Hf", 0.9961, 0.1728, 0.6894], ["O", 0.1744, 0.1691, 0.7904], ["O", 0.1689, 0.1714, 0.7148], ["Sm", 0.1751, 0.2544, 0.9298], ["O", 0.2717, 0.7738, 0.9164], ["Hf", 0.9858, 0.7081, 0.7485], ["Hf", 0.4809, 0.6678, 0.6895], ["O", 0.4881, 0.9753, 0.663], ["O", 0.8253, 0.0106, 0.7855], ["O", 0.3217, 0.6393, 0.6625], ["O", 0.3297, 0.174, 0.666], ["Hf", 0.8181, 0.17, 0.8112], ["O", 0.6628, 0.4942, 0.9101], ["Sm", 0.2054, 0.9906, 0.6977], ["Sm", 0.1751, 0.3066, 0.8246], ["O", 0.0309, 0.5379, 0.9565], ["O", 0.0001, 0.8893, 0.8416], ["O", 0.6059, 0.0271, 0.7359], ["Hf", 0.3104, 0.9661, 0.936], ["O", 0.1597, 0.8569, 0.9619], ["O", 0.9882, 0.2813, 0.7246], ["Hf", 0.5555, 0.2221, 0.7503], ["O", 0.1728, 0.4447, 0.9047], ["O", 0.5675, 0.3816, 0.7753], ["Sm", 0.6643, 0.8758, 0.7553], ["O", 0.9925, 0.2918, 0.7829], ["O", 0.1767, 0.1522, 0.8556], ["Hf", 0.9107, 0.3746, 0.7522], ["O", 0.171, 0.829, 0.6657], ["Hf", 0.3593, 0.1719, 0.8723], ["O", 0.7311, 0.2593, 0.7786], ["Sm", 0.8122, 0.769, 0.813], ["O", 0.6732, 0.3299, 0.9569], ["Sm", 0.6637, 0.3695, 0.8191], ["O", 0.3821, 0.6768, 0.9618], ["Hf", 0.8296, 0.8273, 0.6923], ["O", 0.7375, 0.3144, 0.7226], ["O", 0.622, 0.0647, 0.8253], ["Sm", 0.9861, 0.3574, 0.8768], ["O", 0.9802, 0.993, 0.6659], ["O", 0.4081, 0.5066, 0.721], ["Hf", 0.6, 0.8592, 0.8753], ["O", 0.0183, 0.5947, 0.8719], ["O", 0.7043, 0.8522, 0.9599], ["Hf", 0.4288, 0.9228, 0.8165], ["O", 0.1799, 0.3939, 0.9619], ["O", 0.8325, 0.8757, 0.9023], ["O", 0.9823, 0.5149, 0.6648], ["O", 0.4614, 0.8315, 0.78], ["Hf", 0.8455, 0.01, 0.9349], ["Hf", 0.6687, 0.1663, 0.9299], ["Hf", 0.0151, 0.5686, 0.8251], ["O", 0.7543, 0.8898, 0.8465], ["O", 0.4033, 0.0412, 0.7795], ["O", 0.8633, 0.9986, 0.7183], ["O", 0.1682, 0.3163, 0.6667], ["O", 0.3594, 0.3064, 0.9035], ["O", 0.9874, 0.543, 0.7205], ["Hf", 0.5873, 0.5344, 0.7454], ["O", 0.6526, 0.7276, 0.7187], ["Hf", 0.35, 0.3299, 0.6937], ["O", 0.8086, 0.153, 0.9583], ["Hf", 0.3952, 0.9008, 0.7448], ["O", 0.6577, 0.807, 0.6649], ["O", 0.1829, 0.7686, 0.8192], ["Hf", 0.2157, 0.5815, 0.9373], ["O", 0.9551, 0.1727, 0.8426], ["O", 0.4993, 0.164, 0.908], ["O", 0.3349, 0.1672, 0.9567], ["O", 0.1274, 0.4712, 0.8345], ["Hf", 0.8179, 0.4875, 0.6908], ["Hf", 0.9522, 0.0069, 0.8676], ["O", 0.6816, 0.3273, 0.6652], ["O", 0.8187, 0.327, 0.9068], ["Sm", 0.6457, 0.669, 0.9311], ["Sm", 0.1725, 0.9853, 0.8098], ["O", 0.2226, 0.9828, 0.8978], ["O", 0.6789, 0.0141, 0.906], ["O", 0.9891, 0.8353, 0.7144], ["O", 0.8267, 0.5848, 0.8217], ["O", 0.4138, 0.0716, 0.7201], ["O", 0.7807, 0.5832, 0.7304], ["O", 0.9839, 0.5535, 0.7774], ["O", 0.0169, 0.06, 0.9584], ["O", 0.5063, 0.3405, 0.7202], ["Sm", 0.8661, 0.5333, 0.9258], ["Sm", 0.2134, 0.8049, 0.8721], ["O", 0.4237, 0.8247, 0.855], ["O", 0.8243, 0.6607, 0.9565], ["O", 0.3378, 0.0144, 0.8423], ["O", 0.473, 0.4957, 0.6653], ["Sm", 0.6393, 0.122, 0.6897], ["Hf", 0.5098, 0.3387, 0.933], ["O", 0.4979, 0.0205, 0.9578], ["O", 0.8371, 0.1617, 0.6654], ["O", 0.6461, 0.6808, 0.7774]]}, "structure_after_r2scan": {"lattice_angstrom": [[9.567, 5.524, 0.0], [-9.567, 5.524, 0.0], [0.0, 0.0, 44.943]], "sites_fractional": [["Ga", 0.9943, 0.4972, 0.624], ["Ga", 0.1646, 0.8295, 0.6241], ["Ga", 0.9979, 0.9973, 0.6236], ["Ga", 0.1676, 0.3329, 0.6245], ["Ga", 0.3314, 0.6616, 0.6216], ["Ga", 0.3322, 0.1647, 0.6242], ["Ga", 0.4975, 0.4972, 0.6239], ["Ga", 0.663, 0.8307, 0.6234], ["Ga", 0.4918, 0.9924, 0.6237], ["Ga", 0.6644, 0.3281, 0.6242], ["Ga", 0.8287, 0.6614, 0.6252], ["Ga", 0.8323, 0.1646, 0.6226], ["N", 0.1635, 0.6626, 0.6097], ["N", 0.3279, 0.9976, 0.6095], ["N", 0.1641, 0.1642, 0.6101], ["N", 0.3315, 0.4947, 0.6088], ["N", 0.4977, 0.8291, 0.6089], ["N", 0.4994, 0.3313, 0.6103], ["N", 0.6647, 0.6637, 0.6102], ["N", 0.8311, 0.9964, 0.6097], ["N", 0.6636, 0.1617, 0.6098], ["N", 0.8288, 0.4974, 0.6097], ["N", 0.9956, 0.8287, 0.6108], ["N", 0.0003, 0.3331, 0.6103], ["Ga", 0.166, 0.6663, 0.5664], ["Ga", 0.3326, 0.9999, 0.5665], ["Ga", 0.1666, 0.1666, 0.5667], ["Ga", 0.3331, 0.4988, 0.566], ["Ga", 0.5002, 0.8333, 0.566], ["Ga", 0.5001, 0.3332, 0.5668], ["Ga", 0.6667, 0.6661, 0.5667], ["Ga", 0.833, 0.9994, 0.5663], ["Ga", 0.666, 0.1661, 0.5665], ["Ga", 0.8326, 0.5, 0.5666], ["Ga", 0.9993, 0.8324, 0.5669], ["Ga", 0.0008, 0.3339, 0.5667], ["N", 0.0, 0.5, 0.5523], ["N", 0.1667, 0.8333, 0.5523], ["N", 0.0, 0.0, 0.5523], ["N", 0.1667, 0.3333, 0.5523], ["N", 0.3333, 0.6667, 0.5523], ["N", 0.3333, 0.1667, 0.5523], ["N", 0.5, 0.5, 0.5523], ["N", 0.6667, 0.8333, 0.5523], ["N", 0.5, 0.0, 0.5523], ["N", 0.6667, 0.3333, 0.5523], ["N", 0.8333, 0.6667, 0.5523], ["N", 0.8333, 0.1667, 0.5523], ["Ga", 0.0, 0.5, 0.5087], ["Ga", 0.1667, 0.8333, 0.5087], ["Ga", 0.0, 0.0, 0.5087], ["Ga", 0.1667, 0.3333, 0.5087], ["Ga", 0.3333, 0.6667, 0.5087], ["Ga", 0.3333, 0.1667, 0.5087], ["Ga", 0.5, 0.5, 0.5087], ["Ga", 0.6667, 0.8333, 0.5087], ["Ga", 0.5, 0.0, 0.5087], ["Ga", 0.6667, 0.3333, 0.5087], ["Ga", 0.8333, 0.6667, 0.5087], ["Ga", 0.8333, 0.1667, 0.5087], ["N", 0.1667, 0.6667, 0.4945], ["N", 0.3333, 1.0, 0.4945], ["N", 0.1667, 0.1667, 0.4945], ["N", 0.3333, 0.5, 0.4945], ["N", 0.5, 0.8333, 0.4945], ["N", 0.5, 0.3333, 0.4945], ["N", 0.6667, 0.6667, 0.4945], ["N", 0.8333, 1.0, 0.4945], ["N", 0.6667, 0.1667, 0.4945], ["N", 0.8333, 0.5, 0.4945], ["N", 0.0, 0.8333, 0.4945], ["N", 1.0, 0.3333, 0.4945], ["Ga", 0.1667, 0.6667, 0.4509], ["Ga", 0.3333, 1.0, 0.4509], ["Ga", 0.1667, 0.1667, 0.4509], ["Ga", 0.3333, 0.5, 0.4509], ["Ga", 0.5, 0.8333, 0.4509], ["Ga", 0.5, 0.3333, 0.4509], ["Ga", 0.6667, 0.6667, 0.4509], ["Ga", 0.8333, 1.0, 0.4509], ["Ga", 0.6667, 0.1667, 0.4509], ["Ga", 0.8333, 0.5, 0.4509], ["Ga", 0.0, 0.8333, 0.4509], ["Ga", 1.0, 0.3333, 0.4509], ["N", 0.0, 0.5, 0.4367], ["N", 0.1667, 0.8333, 0.4367], ["N", 0.0, 0.0, 0.4367], ["N", 0.1667, 0.3333, 0.4367], ["N", 0.3333, 0.6667, 0.4367], ["N", 0.3333, 0.1667, 0.4367], ["N", 0.5, 0.5, 0.4367], ["N", 0.6667, 0.8333, 0.4367], ["N", 0.5, 0.0, 0.4367], ["N", 0.6667, 0.3333, 0.4367], ["N", 0.8333, 0.6667, 0.4367], ["N", 0.8333, 0.1667, 0.4367], ["Ga", 0.0, 0.5, 0.3931], ["Ga", 0.1667, 0.8333, 0.3931], ["Ga", 0.0, 0.0, 0.3931], ["Ga", 0.1667, 0.3333, 0.3931], ["Ga", 0.3333, 0.6667, 0.3931], ["Ga", 0.3333, 0.1667, 0.3931], ["Ga", 0.5, 0.5, 0.3931], ["Ga", 0.6667, 0.8333, 0.3931], ["Ga", 0.5, 0.0, 0.3931], ["Ga", 0.6667, 0.3333, 0.3931], ["Ga", 0.8333, 0.6667, 0.3931], ["Ga", 0.8333, 0.1667, 0.3931], ["N", 0.1667, 0.6667, 0.3789], ["N", 0.3333, 1.0, 0.3789], ["N", 0.1667, 0.1667, 0.3789], ["N", 0.3333, 0.5, 0.3789], ["N", 0.5, 0.8333, 0.3789], ["N", 0.5, 0.3333, 0.3789], ["N", 0.6667, 0.6667, 0.3789], ["N", 0.8333, 1.0, 0.3789], ["N", 0.6667, 0.1667, 0.3789], ["N", 0.8333, 0.5, 0.3789], ["N", 0.0, 0.8333, 0.3789], ["N", 1.0, 0.3333, 0.3789], ["H", 0.3333, 1.0, 0.3562], ["H", 0.1667, 0.1667, 0.3562], ["H", 0.3333, 0.5, 0.3562], ["H", 0.5, 0.8333, 0.3562], ["H", 0.6667, 0.6667, 0.3562], ["H", 0.6667, 0.1667, 0.3562], ["H", 0.8333, 0.5, 0.3562], ["H", 0.0, 0.8333, 0.3562], ["H", 1.0, 0.3333, 0.3562], ["Ga", 0.0057, 0.5068, 0.9981], ["Ga", 0.1648, 0.8346, 0.0021], ["Ga", 0.0051, 0.007, 0.9996], ["Ga", 0.1695, 0.3444, 0.0024], ["Ga", 0.3475, 0.6718, 0.0012], ["Ga", 0.3347, 0.1671, 0.9995], ["Ga", 0.4972, 0.4962, 0.0016], ["Ga", 0.6724, 0.8395, 0.0019], ["Ga", 0.502, 0.0037, 0.0], ["Ga", 0.6707, 0.3357, 0.0004], ["Ga", 0.8342, 0.6707, 0.9973], ["Ga", 0.8345, 0.1692, 0.0004], ["N", 0.1741, 0.6696, 0.0137], ["N", 0.3353, 0.0026, 0.0148], ["N", 0.1718, 0.1742, 0.0138], ["N", 0.3385, 0.5038, 0.0167], ["N", 0.5072, 0.8419, 0.015], ["N", 0.5025, 0.3316, 0.0145], ["N", 0.6659, 0.6668, 0.0137], ["N", 0.8395, 0.0065, 0.0151], ["N", 0.6686, 0.169, 0.0144], ["N", 0.8379, 0.5048, 0.0129], ["N", 0.9972, 0.8367, 0.0143], ["N", 0.9976, 0.3377, 0.0142], ["Ga", 0.1675, 0.6664, 0.0574], ["Ga", 0.334, 0.0008, 0.0578], ["Ga", 0.1675, 0.1674, 0.0575], ["Ga", 0.3343, 0.5006, 0.0589], ["Ga", 0.5008, 0.8347, 0.0581], ["Ga", 0.5001, 0.3326, 0.0578], ["Ga", 0.667, 0.6664, 0.0573], ["Ga", 0.8347, 0.0013, 0.058], ["Ga", 0.6668, 0.1668, 0.0577], ["Ga", 0.8345, 0.5012, 0.0568], ["Ga", 0.9985, 0.8335, 0.0575], ["Ga", 0.9989, 0.3341, 0.0576], ["N", 0.0, 0.5, 0.072], ["N", 0.1667, 0.8333, 0.072], ["N", 0.0, 0.0, 0.072], ["N", 0.1667, 0.3333, 0.072], ["N", 0.3333, 0.6667, 0.072], ["N", 0.3333, 0.1667, 0.072], ["N", 0.5, 0.5, 0.072], ["N", 0.6667, 0.8333, 0.072], ["N", 0.5, 0.0, 0.072], ["N", 0.6667, 0.3333, 0.072], ["N", 0.8333, 0.6667, 0.072], ["N", 0.8333, 0.1667, 0.072], ["Ga", 0.0, 0.5, 0.1156], ["Ga", 0.1667, 0.8333, 0.1156], ["Ga", 0.0, 0.0, 0.1156], ["Ga", 0.1667, 0.3333, 0.1156], ["Ga", 0.3333, 0.6667, 0.1156], ["Ga", 0.3333, 0.1667, 0.1156], ["Ga", 0.5, 0.5, 0.1156], ["Ga", 0.6667, 0.8333, 0.1156], ["Ga", 0.5, 0.0, 0.1156], ["Ga", 0.6667, 0.3333, 0.1156], ["Ga", 0.8333, 0.6667, 0.1156], ["Ga", 0.8333, 0.1667, 0.1156], ["N", 0.1667, 0.6667, 0.1298], ["N", 0.3333, 1.0, 0.1298], ["N", 0.1667, 0.1667, 0.1298], ["N", 0.3333, 0.5, 0.1298], ["N", 0.5, 0.8333, 0.1298], ["N", 0.5, 0.3333, 0.1298], ["N", 0.6667, 0.6667, 0.1298], ["N", 0.8333, 1.0, 0.1298], ["N", 0.6667, 0.1667, 0.1298], ["N", 0.8333, 0.5, 0.1298], ["N", 0.0, 0.8333, 0.1298], ["N", 1.0, 0.3333, 0.1298], ["Ga", 0.1667, 0.6667, 0.1734], ["Ga", 0.3333, 1.0, 0.1734], ["Ga", 0.1667, 0.1667, 0.1734], ["Ga", 0.3333, 0.5, 0.1734], ["Ga", 0.5, 0.8333, 0.1734], ["Ga", 0.5, 0.3333, 0.1734], ["Ga", 0.6667, 0.6667, 0.1734], ["Ga", 0.8333, 1.0, 0.1734], ["Ga", 0.6667, 0.1667, 0.1734], ["Ga", 0.8333, 0.5, 0.1734], ["Ga", 0.0, 0.8333, 0.1734], ["Ga", 1.0, 0.3333, 0.1734], ["N", 0.0, 0.5, 0.1876], ["N", 0.1667, 0.8333, 0.1876], ["N", 0.0, 0.0, 0.1876], ["N", 0.1667, 0.3333, 0.1876], ["N", 0.3333, 0.6667, 0.1876], ["N", 0.3333, 0.1667, 0.1876], ["N", 0.5, 0.5, 0.1876], ["N", 0.6667, 0.8333, 0.1876], ["N", 0.5, 0.0, 0.1876], ["N", 0.6667, 0.3333, 0.1876], ["N", 0.8333, 0.6667, 0.1876], ["N", 0.8333, 0.1667, 0.1876], ["Ga", 0.0, 0.5, 0.2312], ["Ga", 0.1667, 0.8333, 0.2312], ["Ga", 0.0, 0.0, 0.2312], ["Ga", 0.1667, 0.3333, 0.2312], ["Ga", 0.3333, 0.6667, 0.2312], ["Ga", 0.3333, 0.1667, 0.2312], ["Ga", 0.5, 0.5, 0.2312], ["Ga", 0.6667, 0.8333, 0.2312], ["Ga", 0.5, 0.0, 0.2312], ["Ga", 0.6667, 0.3333, 0.2312], ["Ga", 0.8333, 0.6667, 0.2312], ["Ga", 0.8333, 0.1667, 0.2312], ["N", 0.1667, 0.6667, 0.2454], ["N", 0.3333, 1.0, 0.2454], ["N", 0.1667, 0.1667, 0.2454], ["N", 0.3333, 0.5, 0.2454], ["N", 0.5, 0.8333, 0.2454], ["N", 0.5, 0.3333, 0.2454], ["N", 0.6667, 0.6667, 0.2454], ["N", 0.8333, 1.0, 0.2454], ["N", 0.6667, 0.1667, 0.2454], ["N", 0.8333, 0.5, 0.2454], ["N", 0.0, 0.8333, 0.2454], ["N", 1.0, 0.3333, 0.2454], ["H", 0.3333, 1.0, 0.2681], ["H", 0.1667, 0.1667, 0.2681], ["H", 0.3333, 0.5, 0.2681], ["H", 0.5, 0.8333, 0.2681], ["H", 0.6667, 0.6667, 0.2681], ["H", 0.6667, 0.1667, 0.2681], ["H", 0.8333, 0.5, 0.2681], ["H", 0.0, 0.8333, 0.2681], ["H", 1.0, 0.3333, 0.2681], ["O", 0.4166, 0.7687, 0.7168], ["O", 0.5192, 0.6816, 0.8938], ["O", 0.1866, 0.8007, 0.7334], ["Sm", 0.1774, 0.6597, 0.6916], ["O", 0.9839, 0.1472, 0.9028], ["O", 0.4423, 0.3113, 0.8413], ["O", 0.986, 0.8357, 0.7797], ["O", 0.4824, 0.4611, 0.9608], ["O", 0.814, 0.6511, 0.6677], ["O", 0.8535, 0.3461, 0.8335], ["Sm", 0.0239, 0.1341, 0.7579], ["Hf", 0.0006, 0.1773, 0.6891], ["O", 0.1835, 0.1809, 0.7922], ["O", 0.17, 0.176, 0.7141], ["Sm", 0.178, 0.2488, 0.9318], ["O", 0.2722, 0.7711, 0.9189], ["Hf", 0.9824, 0.7037, 0.7487], ["Hf", 0.4864, 0.6687, 0.6895], ["O", 0.4752, 0.976, 0.6632], ["O", 0.8248, 0.0053, 0.786], ["O", 0.331, 0.642, 0.6622], ["O", 0.3314, 0.1775, 0.6651], ["Hf", 0.8252, 0.1685, 0.8114], ["O", 0.6577, 0.4942, 0.9112], ["Sm", 0.2028, 0.9885, 0.6967], ["Sm", 0.2282, 0.3268, 0.8292], ["O", 0.0307, 0.5393, 0.9567], ["O", 0.9961, 0.8796, 0.8438], ["O", 0.6021, 0.0369, 0.7392], ["Hf", 0.3107, 0.9641, 0.9372], ["O", 0.1577, 0.8559, 0.9625], ["O", 0.9859, 0.2834, 0.7233], ["Hf", 0.555, 0.2183, 0.7495], ["O", 0.1789, 0.4459, 0.9057], ["O", 0.5607, 0.3744, 0.775], ["Sm", 0.6584, 0.8702, 0.7545], ["O", 0.9834, 0.2898, 0.7817], ["O", 0.1715, 0.1397, 0.858], ["Hf", 0.9053, 0.3731, 0.7521], ["O", 0.16, 0.8179, 0.6648], ["Hf", 0.3564, 0.1661, 0.8739], ["O", 0.7285, 0.2614, 0.7784], ["Sm", 0.803, 0.7565, 0.8138], ["O", 0.6653, 0.3203, 0.9585], ["Sm", 0.6494, 0.3493, 0.82], ["O", 0.3906, 0.6682, 0.9616], ["Hf", 0.8321, 0.8305, 0.6915], ["O", 0.7343, 0.3121, 0.722], ["O", 0.625, 0.0796, 0.825], ["Sm", 0.985, 0.3484, 0.8771], ["O", 0.9879, 0.9945, 0.6657], ["O", 0.4057, 0.506, 0.7206], ["Hf", 0.6039, 0.8577, 0.8764], ["O", 0.0129, 0.5908, 0.8723], ["O", 0.7032, 0.8578, 0.9615], ["Hf", 0.4353, 0.9266, 0.817], ["O", 0.1749, 0.3942, 0.9635], ["O", 0.8197, 0.8713, 0.9019], ["O", 0.9771, 0.5067, 0.6647], ["O", 0.4569, 0.8277, 0.781], ["Hf", 0.8431, 0.0065, 0.9353], ["Hf", 0.6712, 0.1672, 0.9308], ["Hf", 0.0154, 0.5615, 0.8249], ["O", 0.752, 0.8917, 0.8461], ["O", 0.3989, 0.0375, 0.7809], ["O", 0.8547, 0.0001, 0.7162], ["O", 0.1706, 0.3222, 0.6662], ["O", 0.3644, 0.3064, 0.9037], ["O", 0.9821, 0.5403, 0.7205], ["Hf", 0.5836, 0.5274, 0.7451], ["O", 0.6578, 0.7197, 0.7177], ["Hf", 0.3524, 0.3317, 0.693], ["O", 0.8121, 0.1541, 0.9587], ["Hf", 0.3908, 0.8993, 0.7462], ["O", 0.6599, 0.8142, 0.6649], ["O", 0.1847, 0.7649, 0.8198], ["Hf", 0.2159, 0.5774, 0.9384], ["O", 0.9574, 0.168, 0.8427], ["O", 0.5003, 0.1616, 0.9082], ["O", 0.3336, 0.1614, 0.9574], ["O", 0.1331, 0.472, 0.8349], ["Hf", 0.8138, 0.4837, 0.6907], ["Hf", 0.9489, 0.0033, 0.8675], ["O", 0.6801, 0.3234, 0.6651], ["O", 0.8154, 0.3296, 0.9079], ["Sm", 0.6177, 0.6612, 0.9343], ["Sm", 0.174, 0.9855, 0.8106], ["O", 0.2226, 0.983, 0.8993], ["O", 0.6762, 0.0123, 0.9072], ["O", 0.983, 0.8368, 0.7163], ["O", 0.8192, 0.5691, 0.823], ["O", 0.4064, 0.0669, 0.7216], ["O", 0.7786, 0.5757, 0.7319], ["O", 0.9824, 0.5518, 0.7776], ["O", 0.0117, 0.0506, 0.9592], ["O", 0.5051, 0.3382, 0.7192], ["Sm", 0.8775, 0.5538, 0.9221], ["Sm", 0.2165, 0.8002, 0.8725], ["O", 0.4328, 0.8282, 0.855], ["O", 0.8174, 0.6613, 0.9571], ["O", 0.3464, 0.0169, 0.8439], ["O", 0.4792, 0.4974, 0.6652], ["Sm", 0.6458, 0.1125, 0.6899], ["Hf", 0.5125, 0.3345, 0.9337], ["O", 0.4973, 0.0171, 0.9586], ["O", 0.8442, 0.1621, 0.6637], ["O", 0.6297, 0.6675, 0.7776]]}, "definitions": "The barrier for holes is the channel's valence edge less the insulator's, and that for electrons is the insulator's conduction edge less the channel's. By our own rule, the glass's valence edge passes over one filled level for every 20 anions, which in oxides usually puts it 0.2 to 0.7 eV under the highest, and with nitrogen can put it further. Its conduction edge passes over up to as many empty levels that are spread over fewer than ten atoms.", "notes_on_the_results": {"known_limit": "Against 12 measured cases on GaN and SiC, ten of this method's conduction edges were within about 0.8 eV, as often high as low. MgO's was about 3 eV too low, and that of an oxide of Al and Ti 1.5 eV too high. So a change in the barrier for electrons between insulators was no better than predicting none. Where our DFT code holds a lanthanide's 4f shell in the core, it uses pslibrary's PAW files with an added f projector. That projector was set by agreement with VASP, so a repeat in VASP isn't wholly independent. "}, "run_times": ["r²SCAN and HSE06 on the channel's crystal in our DFT code (4 atoms): 11 s on 16 vCPUs (Intel Xeon).", "melt, quench and vibrations of the glass with PET-MAD, 6 runs (98 atoms): 1,818 to 1,900 s each on 4 vCPUs (AMD EPYC).", "r²SCAN relaxation of the glass in our DFT code, 6 runs (98 atoms): 141 to 737 s each on 16 vCPUs (AMD EPYC, Intel Xeon).", "levels of the glass in our DFT code, once with HSE06 and twice with dielectric-dependent PBE0, 6 runs (98 atoms): 332 to 904 s each on 16 vCPUs (AMD EPYC, Intel Xeon).", "melt and quench of the insulator on the channel with PET-MAD, 10 runs (275 atoms): 1,096 to 1,987 s each on 16 vCPUs (AMD EPYC).", "r²SCAN relaxation of the stack in our DFT code, 10 runs (365 atoms): 482 to 987 s each on 16 vCPUs (AMD EPYC, Intel Xeon)."]}